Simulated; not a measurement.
{"formula": "Hf2PtCu", "space_group": "P2_1/m", "property": "Bader charges", "method": {"name": "r²SCAN, with Bader's analysis of the density", "program": "our DFT code", "known_error": "In our tests on over 100 crystals, our DFT code's and VASP's mean charges of an element differed by 0.01 e in the median, and by about 0.3 e at most, in perchlorates, where our DFT code's match a calculation with all the electrons."}, "notes": ["Sites are numbered by element in the order of the structure's list, and are given only where an element's atoms differ by 0.05 e or more.", "A Bader charge is not an oxidation state: in a salt it's usually smaller, and in an alloy it also counts how the atoms share the space.", "Our own script averages the atoms' charges, and gives any maximum of the density on a bond between two like atoms of a non-metal or metalloid to those atoms.", "Electrons between the atoms, as in an electride, count as an atom's unless the density has a maximum there.", "The values leave out spin–orbit coupling."], "structure": {"cell": {"a": 5.204, "b": 4.255, "c": 6.657, "beta": 104.5}, "sites": [["Hf", "2e", 0.2236, 0.25, 0.4379], ["Hf", "2e", 0.2057, 0.25, 0.9371], ["Pt", "2e", 0.6736, 0.25, 0.2841], ["Cu", "2e", 0.6629, 0.25, 0.7959]], "relaxed_in": "r²SCAN", "starting_structure": "a calculated one from the Alexandria database"}, "values": {"mean_charges_e": {"Hf": 1.67, "Pt": -2.28, "Cu": -1.05}, "charges_of_unlike_sites_e": {"Hf1": 1.74, "Hf2": 1.6}, "mean_basin_volumes_Å3": {"Hf": 14.1, "Pt": 25.9, "Cu": 17.2}}, "ground_state": {"method": "r²SCAN", "program": "our DFT code", "energy_above_hull_meV_per_atom": 3, "magnetic_order": "none"}, "run_times": {"this_property": ["Our DFT code, r²SCAN single point with Bader charges (8 atoms, 616 k-points): 25 s on 16 vCPUs (AMD EPYC)."]}}